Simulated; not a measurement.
{"formula": "ZrO2", "space_group": "Fm-3m", "property": "the electronic and static permittivities, Born charges and optical vibrations at Γ", "method": {"name": "the dielectric response, starting from the crystal as relaxed in BLYP", "program": "our DFT code", "run_in": "BLYP", "as_run": ["Our DFT code calculated the response to a field and the vibrations at Γ by perturbation theory in BLYP, for the relaxed crystal."], "by_quantity": ["birefringence: BLYP, of the electrons alone, at long wavelengths; in size", "refractive index: BLYP, of the electrons alone, at long wavelengths"], "in_general": "Perturbation theory gives the electronic permittivity and, except in most magnets, the Born charges. Where it can't take the ground state's functional, another stands in. Harmonic vibrations give the ions' part. Against measurements, r²SCAN's electronic permittivity was typically 5% off (HSE06's 2%), at worst 31% high or 66% low, and the top frequency 3%. Across 120 crystals, r²SCAN's static permittivity was typically 4% off below 20, and 21% above. Our DFT code gives the electrons' response and force constants. A repeat uses VASP. Our own scripts take slopes where runs give only forces or Berry phases, impose symmetry and sum rules, find the modes, and apply Gonze and Lee's formulas.", "caveats": ["Pure ZrO₂ is cubic only when very hot. Cubic crystals measured at room temperature usually hold Y or Ca, with O vacancies. This is the pure oxide."]}, "notes": ["Our DFT code calculated the response to a field and the vibrations at Γ by perturbation theory in BLYP, for the relaxed crystal."], "structure": {"cell": {"a": 5.165}, "sites": [["Zr", "4a", 0, 0, 0], ["O", "8c", 0.25, 0.25, 0.25]], "relaxed_in": "BLYP", "starting_structure": "a measured one from the Crystallography Open Database"}, "values": {"electronic_permittivity": 5.74, "static_permittivity": 54.7, "refractive_index": 2.395, "birefringence": 0, "lowest_optical_vibration_at_Γ_in_cm⁻¹": 201, "highest_vibration_at_Γ_without_the_longitudinal_shift_in_cm⁻¹": 538, "highest_vibration_at_Γ_with_the_longitudinal_shift_in_cm⁻¹": 621}, "notes_on_the_results": {"notes": ["Electronic permittivity ε∞, with the ions held: 5.74. Well below the gap and above the vibrations, the mean gives a refractive index of 2.395.", "Born charges in e, as means over directions: Zr +5.73, O −2.87.", "Static permittivity, with the ions free and the cell held: 54.7. The ions' part comes from the vibration at 201 cm⁻¹, whose kinetic energy is 74% O and 26% Zr.", "Optical vibrations at Γ, without the longitudinal shift, in cm⁻¹: 201* (×3), 538 (×3). Those marked * are infrared-active. The lowest one's kinetic energy is 74% O and 26% Zr, and the highest one's 100% O. With the field that a long polar wave brings, the highest frequency in any direction is 621 cm⁻¹, and that vibration's kinetic energy is 74% O and 26% Zr."]}, "run_times": {"this_calculation": ["Our DFT code, BLYP DFPT Γ-point phonons, permittivity and Born charges with their ground state (3 atoms, 7×7×7 k-mesh, 8×8×8 k-mesh for the field's response in a reduced basis): 11 s on 4 vCPUs (Intel Xeon)."]}}